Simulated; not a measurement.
{"formula": "FrTl5Br6", "space_group": "C2/m", "property": "electric field gradients and quadrupole couplings", "method": {"name": "r²SCAN+rVV10", "program": "dft", "known_error": "In our tests on 74 crystals, 83 quadrupole couplings of various elements lay typically 10% from the measured ones, and within 25% four times in five, though small ones can be far off."}, "notes": ["The gradients are for atoms at rest. Vzz is the tensor's principal value of largest size. A coupling is the size of eQVzz/h, for the isotope's tabulated quadrupole moment Q (Stone, IAEA, INDC(NDS)-0833, 2021). A site's number counts its element's sites in the structure's order.", "Spin–orbit coupling is left out, which can move the gradients at and beside Tl. In our tests it moved some heavy elements' by next to nothing, and Bi's in Bi₂Se₃ by over half.", "The remaining notes are on the crystal's structure and ground state.", "Nearly all the compounds of Fr from which the hull is built are copies of like elements' compounds, so a missing competing phase is likelier than usual.", "Without spin–orbit coupling, the gap in r²SCAN+rVV10 of a halide of Tl or Pb is typically about 10% too narrow.", "With spin–orbit coupling a gap in r²SCAN+rVV10 is usually too narrow, so it needn't be nearer the real one than the gap without."], "caution": "Some of these results are doubtful; see the notes after them.", "structure": {"cell": {"a": 8.307, "b": 14.021, "c": 8.245, "beta": 108.78}, "sites": [["Fr", "2a", 0, 0, 0], ["Tl", "2d", 0, 0.5, 0.5], ["Tl", "4g", 0, 0.3294, 0], ["Tl", "4h", 0, 0.1581, 0.5], ["Br", "4i", 0.2806, 0, 0.7582], ["Br", "8j", 0.2313, 0.3222, 0.7317]], "relaxed_in": "r²SCAN+rVV10", "starting_structure": "a guess, made by putting other elements into another crystal's structure, with its cell estimated from like compounds, by learned potentials and a fit to DFT's volumes"}, "values": {"sites": {"Fr": {"Vzz_1e21_V_per_m2": -6.53, "asymmetry": 0.29}, "Tl1": {"Vzz_1e21_V_per_m2": -5.38, "asymmetry": 0.83}, "Tl2": {"Vzz_1e21_V_per_m2": 2.98, "asymmetry": 0.78}, "Tl3": {"Vzz_1e21_V_per_m2": 4.2, "asymmetry": 0.25}, "Br1": {"Vzz_1e21_V_per_m2": -3.23, "asymmetry": 0.26, "Vzz_axis": "along its bonds to Fr and Tl", "isotope": "79Br", "quadrupole_coupling_size_MHz": 24.1, "highest_NQR_line_MHz": 12.2}, "Br2": {"Vzz_1e21_V_per_m2": -1.8, "asymmetry": 0.79, "Vzz_axis": "towards a neighbouring Tl", "isotope": "79Br", "quadrupole_coupling_size_MHz": 13.5, "highest_NQR_line_MHz": 7.4}}}, "ground_state": {"method": "r²SCAN+rVV10", "program": "dft", "energy_above_hull_meV_per_atom": 45, "magnetic_order": "none"}, "notes_on_the_results": {"notes": ["By Löwdin's projections, Br1's p orbital along the axis of Vzz holds 1.84 electrons, and the two across it 1.79 each on average; Br2's p orbital along the axis of Vzz holds 1.83 electrons, and the two across it 1.80 each on average. These counts move charge from anions to cations, so they compare only between sites with like neighbours, and to about 0.03 electron. In our tests an imbalance of under 0.2 electron followed the gradient poorly.", "We haven't compared a gradient at Fr, Tl1, Tl2 and Tl3 with measurement, so the known error doesn't cover it.", "Where the asymmetry is near 1, Vzz's sign and axis say little."]}, "run_times": {"this_property": ["r²SCAN+rVV10 single point with electric field gradients (12 atoms, 100 k-points): 26 s on 16 vCPUs (Intel Xeon).", "r²SCAN+rVV10 single point (12 atoms, 100 k-points): 21 s on 16 vCPUs (Intel Xeon).", "Together these used 13 vCPU-minutes."]}}